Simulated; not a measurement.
{"formula": "KGd2AgSe4", "space_group": "Cmcm", "property": "relaxed structure and formation energy", "method": {"name": "r²SCAN+rVV10", "program": "dft"}, "notes": ["A learned potential took the relaxation's first steps, and DFT finished it. No distortion of lower symmetry was looked for, except any that an order of spins or orbitals brings, so the crystal may be unstable against one.", "The hull is built from a list of measured and predicted phases of these elements, in the same method. Most of those were relaxed by a learned potential and then loosely by DFT, which in a few left the potential's cell as it was.", "In our tests the cohesive energies of 22 transition metals missed by 0.4 eV per atom on average, and a compound carries its elements' errors in proportion.", "A label such as Se1 counts that element's sites, in the structure's order.", "Our list of phases has no other structure of this formula, so none was compared.", "The gap in r²SCAN+rVV10 is typically 20 to 30% too narrow, by our tests.", "r²SCAN+rVV10 can choose the wrong magnetic order, or give one to a crystal that really has none."], "structure": {"cell": {"a": 4.197, "b": 13.932, "c": 14.684}, "sites": [["K", "4c", 0, 0.1206, 0.25], ["Ag", "4c", 0, 0.8408, 0.25], ["Gd", "8f", 0, 0.368, 0.0671], ["Se", "4a", 0, 0, 0], ["Se", "4c", 0, 0.4499, 0.25], ["Se", "8f", 0, 0.2683, 0.6058]], "relaxed_in": "r²SCAN+rVV10", "before_relaxation": {"source": "a calculated one, made by putting other elements into a structure from the Materials Project or the Crystallography Open Database and relaxing it with the learned potential PET-OMat", "space_group": "Cmcm", "cell": {"a": 4.24, "b": 14.295, "c": 14.819}, "sites": [["K", "4c", 0, 0.1199, 0.25], ["Ag", "4c", 0, 0.8403, 0.25], ["Gd", "8f", 0, 0.3689, 0.0663], ["Se", "4a", 0, 0, 0], ["Se", "4c", 0, 0.4476, 0.25], ["Se", "8f", 0, 0.2638, 0.6041]]}}, "values": {"formation_energy_eV_per_atom": -1.703, "energy_above_hull_meV_per_atom": 11, "cohesive_energy_eV_per_atom": 4.64, "band_gap_eV": 1.46, "gap_is_direct": false, "least_direct_gap_eV": 1.59, "density_g_per_cm3": 6.01, "volume_Å3_per_atom": 26.83, "magnetic_order": "antiferromagnetic", "kind_of_order_is_decided_in_this_method": true, "net_moment_μB_per_formula_unit": 0.0, "dimensions_of_bonding": 3, "is_polar": false, "nearest_neighbours_Å": {"Ag–Se": 2.59, "Gd–Se": 2.89, "K–Se": 3.17}, "neighbours": {"K": "8 Se (2 at 3.17, 4 at 3.36 and 2 at 4.04 Å) and 3 Ag (2 at 3.72 and 1 at 3.90 Å) [1 more Se at 4.59 Å]", "Ag": "4 Se (2 at 2.59 and 2 at 2.61 Å) and 4 Gd at 3.43 Å [AgSe₄ tetrahedron]", "Gd": "6 Se (3 at 2.89, 1 at 2.92 and 2 at 2.96 Å) and 2 Ag at 3.43 Å [GdSe₆ octahedron, angles 82 to 94°]", "Se1": "4 Gd at 2.96 Å and 2 K at 4.04 Å", "Se2": "2 Ag at 2.59 Å (108° apart), 2 Gd at 2.92 Å and 2 K at 3.17 Å", "Se3": "1 Ag at 2.61 Å, 3 Gd at 2.89 Å and 2 K at 3.36 Å"}, "lowest_mixture_of_other_formulas": [{"formula": "GdAgSe2", "space_group": "P-42_1m", "share_of_atoms": 0.5, "formation_energy_eV_per_atom": -1.404, "structure_is_from": "Alexandria"}, {"formula": "KGdSe2", "space_group": "R-3m", "share_of_atoms": 0.5, "formation_energy_eV_per_atom": -2.023, "structure_is_by_analogy": true}], "energy_above_that_mixture_meV_per_atom": 11}, "notes_on_the_results": {"notes": ["Through its 4 Se, Ag shares edges with 4 Gd, and corners with 2 Ag (Ag–Se–Ag 108°) and 2 Gd. Through its 6 Se, Gd shares edges with 2 Ag and 5 Gd, and corners with 1 Ag and 3 Gd (Gd–Se–Gd 134 to 180°). That count leaves out K.", "The formation energy is relative to bcc K, fcc Ag, ferromagnetic hcp Gd and trigonal Se.", "The band gap is indirect, from Γ to the zone-boundary point k = (0, 1, 0). The least direct gap lies at the zone-boundary point k = (0, 1, 0). Here k is in the reciprocal axes of the conventional cell."], "on_the_method": {"known_error": "On compounds with a large volume per atom in our tests, it missed measured formation enthalpies by 0.06 eV per atom and volumes by 1.7% on average. Its competing phases and elements may have used any of our builds. Put on one zero, their energies agreed within 0.13 meV per atom in nine of ten, but about one magnetic run in fifty ended in another state."}}, "run_times": {"relaxation_and_ground_state": ["The learned potential PET-OMat, first guess at the structure, which DFT may not use (16 atoms): 10 s on 4 vCPUs (Intel Xeon).", "r²SCAN+rVV10 single point, 6 runs (16 atoms, 24 k-points, spin-polarised): from 37 s (light settings) to 56 s on 4 vCPUs (Intel Xeon), summing to 4.7 min.", "r²SCAN+rVV10 single point, 11 runs (spin-polarised): from 18 s (32 atoms, 12 k-points, light settings) to 56 s (16 atoms, 96 k-points) on 16 vCPUs, summing to 5.4 min.", "r²SCAN+rVV10 relaxation (16 atoms, 24 k-points, spin-polarised, 6 steps): 35 s on 16 vCPUs (Intel Xeon).", "r²SCAN+rVV10 single point with band energies, 2 runs (16 atoms, 96 k-points, spin-polarised): 56 s (bands at 60 k-points) and 65 s (bands at 19 k-points) on 16 vCPUs (Intel Xeon).", "Together these used 2.4 vCPU-hours."]}}